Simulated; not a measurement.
{"formula": "MgSc2O4", "space_group": "Fd-3m", "property": "surface energy and band edges", "of": {"face": "(1 0 0)", "terminations": ["half a plane of Mg, with Sc2O4 at 1.09 Å beneath it as cut", "half a plane of Mg, with Sc2O4 at 1.09 Å beneath it as cut"]}, "method": {"name": "r²SCAN on a slab, with HSE06 for the band edges that are marked so", "program": "dft", "known_error": "In our tests on ten faces, ionisation energies were on average 0.4 eV off in HSE06 and 0.8 in r²SCAN, and up to 1.1 and 1.7 too low (MgO), and seven faces' affinities 0.3 and 0.4 eV off on average, and up to 0.9 and 1.2; the surface energy is untested."}, "notes": ["The band edges are the crystal's own, and leave out the face's states in the gap, which either side may hold.", "The cut leaves half of one plane on each side, and a face that ends in a whole plane can have very different values.", "The cut breaks 10.5 Sc–O (2.11 Å) and 5.2 Mg–O (2.03 Å) bonds per nm², for the two new faces together.", "The slab's two sides end in the same planes, but their atoms may lie differently, so its energy and stress are their means, and any pair of numbers has one for each.", "The slab is bare and stoichiometric. A learned potential (PET-OMat) chose its cut and starting positions, from which r²SCAN relaxed it, with its middle held. A reconstruction may have been missed.", "The remaining notes are on the crystal's structure and ground state.", "The gap in r²SCAN is typically 20 to 30% too narrow, by our tests."], "caution": "Some of these results are doubtful; see the notes after them.", "values": {"mean_surface_energy_J_per_m2": 1.28, "ionisation_energy_eV": [6.16, 6.0], "electron_affinity_eV": [1.7, 1.54], "ionisation_energy_hse06_eV": [6.85, 6.67], "electron_affinity_hse06_eV": [1.12, 0.95], "filled_surface_states_above_valence_top_eV": 0.45, "mean_tensile_surface_stress_averaged_over_directions_N_per_m": 1.0, "outer_atoms_move_out_from_slab_middle_A": [{"Mg": -1.01}, {"Mg": -1.31}]}, "structure": {"origin_choice": 2, "cell": {"a": 8.746}, "sites": [["Mg", "8a", 0.125, 0.125, 0.125], ["Sc", "16d", 0.5, 0.5, 0.5], ["O", "32e", 0.2588, 0.2588, 0.2588]], "relaxed_in": "r²SCAN", "starting_structure": "a calculated one from the Alexandria database", "slab": {"atoms": 140, "thickness_A": 21.9, "surface_cell": {"a": 6.18, "b": 12.37, "gamma": 90.0}}}, "ground_state": {"method": "r²SCAN", "program": "dft", "energy_above_hull_meV_per_atom": 45, "magnetic_order": "none"}, "notes_on_the_results": {"notes": ["Relaxing forms new Mg–O bonds of 2.04 Å in place of severed ones.", "It moves Mg atoms by up to 2.1 Å, so the values are of a face that has rearranged, and may no longer end as it was cut.", "Another cut of this face gives 1.37 J/m²."]}, "run_times": {"this_property": ["The learned potential PET-OMat, first guess at the structure, which DFT may not use (14 atoms): 11 s on 4 vCPUs (AMD EPYC).", "The learned potential PET-OMat, screening and relaxations of candidate slabs, 3 runs (at most 128 atoms): from 97 s (1 face) to 5.8 min (8 faces) on 16 vCPUs, summing to 9.4 min.", "r²SCAN single point, 12 runs: from 14 s (84 atoms, 2 k-points, cell with vacuum) to 5.7 min (140 atoms, 45 k-points, cell with vacuum) on 16 vCPUs (AMD EPYC), summing to 14 min.", "r²SCAN single point, 3 runs: from 8 s (14 atoms, 96 k-points) to 34 s (56 atoms, 4 k-points, cell with vacuum) on 4 vCPUs (AMD EPYC), summing to 58 s.", "r²SCAN single point, 4 runs: from 7 s (28 atoms, 54 k-points) to 1.8 min (84 atoms, 8 k-points, cell with vacuum) on 4 vCPUs, summing to 3.8 min.", "r²SCAN relaxation in a fixed cell (84 atoms, 6 k-points, cell with vacuum, 5 steps): 44 s on 16 vCPUs (AMD EPYC).", "r²SCAN relaxation in a fixed cell (84 atoms, 4 k-points, cell with vacuum, 5 steps): 3.4 min on 4 vCPUs (Intel Xeon Platinum 8259CL).", "r²SCAN relaxation in a fixed cell, 6 runs (cell with vacuum): from 19 s (56 atoms, 6 k-points, 6 steps) to 1.8 min (140 atoms, 6 k-points, 5 steps) on 16 vCPUs (AMD EPYC), summing to 4.9 min.", "r²SCAN single point with band energies, 4 runs (cell with vacuum): from 77 s (112 atoms, 8 k-points, bands at 14 k-points) to 3.3 min (140 atoms, 8 k-points, bands at 17 k-points) on 16 vCPUs (AMD EPYC), summing to 8.8 min.", "r²SCAN single point with band energies, 2 runs (14 atoms, bands at 1 k-point): 5 s (3×3×3 k-mesh) and 6 s (4×4×4 k-mesh) on 4 vCPUs (AMD EPYC).", "HSE06 single point, 5 runs: from 7 s (14 atoms, 3×3×3 k-mesh) to 2.2 min (84 atoms, 4 k-points, cell with vacuum) on 16 vCPUs (AMD EPYC), summing to 5.7 min.", "Together these used 12 vCPU-hours.", "These runs were for 4 cuts of its faces together."]}}